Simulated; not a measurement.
{"formula": "Rb2BaNp2O7", "space_group": "I4/mmm", "property": "Bader charges", "method": {"name": "r²SCAN+U (U = 1 eV on Np), with Bader's analysis of the density", "program": "our DFT code", "known_error": "In our tests on over 100 crystals, our DFT code's and VASP's mean charges of an element differed by 0.01 e in the median, and by about 0.3 e at most, in perchlorates, where our DFT code's match a calculation with all the electrons."}, "notes": ["Sites are numbered by element in the order of the structure's list, and are given only where an element's atoms differ by 0.05 e or more.", "A Bader charge is not an oxidation state: in a salt it's usually smaller, and in an alloy it also counts how the atoms share the space.", "Our own script averages the atoms' charges, and gives any maximum of the density on a bond between two like atoms of a non-metal or metalloid to those atoms.", "The values leave out spin–orbit coupling.", "The remaining notes are on the crystal's structure and ground state.", "The ground state's moments on neptunium are the spins alone, without the orbital moments that spin–orbit coupling brings. The real moments on neptunium, and their order, may be quite different, or they may vanish.", "With spin–orbit coupling a gap in r²SCAN+U is usually too narrow, so it needn't be nearer the real one than the gap without.", "r²SCAN+U can choose the wrong magnetic order, or give one to a crystal that really has none."], "caution": "The crystal's structure or ground state is in some doubt; see the notes after the results.", "structure": {"cell": {"a": 4.392, "c": 22.499}, "sites": [["Rb", "4e", 0, 0, 0.1904], ["Ba", "2a", 0, 0, 0], ["Np", "4e", 0, 0, 0.4042], ["O", "2b", 0, 0, 0.5], ["O", "4e", 0, 0, 0.3173], ["O", "8g", 0, 0.5, 0.0869]], "relaxed_in": "r²SCAN+U (U = 1 eV on Np)", "starting_structure": "a calculated one from the Alexandria database"}, "values": {"mean_charges_e": {"Rb": 0.85, "Ba": 1.6, "Np": 2.66, "O": -1.23}, "charges_of_unlike_sites_e": {"O1": -1.2, "O2": -1.16, "O3": -1.27}, "mean_basin_volumes_Å3": {"Rb": 26.5, "Ba": 23.1, "Np": 15.0, "O": 15.7}}, "ground_state": {"method": "r²SCAN+U", "program": "our DFT code", "energy_above_hull_meV_per_atom": 12, "magnetic_order": "antiferromagnetic"}, "notes_on_the_results": {"notes": ["The remaining notes are on the crystal's structure and ground state.", "An order of the f orbitals strains the crystal by up to 0.2% and shifts atoms by up to 0.05 Å, which is averaged out in the structure that is given."]}, "run_times": {"this_property": ["Our DFT code, r²SCAN+U single point with Bader charges (24 atoms, 100 k-points, spin-polarised): 3.1 min on 16 vCPUs (Intel Xeon)."]}}